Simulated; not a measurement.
{"formula": "Sr2IrO5", "space_group": "Pnma", "property": "Mössbauer parameters", "of": {"nucleus": "193Ir"}, "method": {"name": "r²SCAN", "program": "dft", "known_error": "These runs use the DFT code's usual PAW data, as the ground state did."}, "notes": ["The hyperfine field rests on the calculated magnetic order, leaves out its orbital and dipolar parts, which can be as large, and isn't given as a value. It has hardly been tested at this nucleus, and may be several times off.", "Spin–orbit coupling is left out, which can move the gradients at and beside Ir. In our tests it moved some heavy elements' by next to nothing, and Bi's in Bi₂Se₃ by over half.", "The gradients are those of the magnetic state, whose order, uneven filling of the orbitals or slight distortion can give a site a gradient or an asymmetry that the structure's symmetry forbids.", "The gradient at Ir depends on how its open d shell is filled, which spin–orbit coupling, left out here, can change. In our tests on four salts of Fe with nearly degenerate d orbitals, the splittings were mostly 1.6 to 3 times too large.", "The remaining notes are on the crystal's structure and ground state.", "With spin–orbit coupling a gap in r²SCAN is usually too narrow, so it needn't be nearer the real one than the gap without.", "The magnetic orders were compared without spin–orbit coupling, which is strong on Ir, and can change which is lowest.", "r²SCAN can choose the wrong magnetic order, or give one to a crystal that really has none."], "caution": "The crystal's structure or ground state is in some doubt; see the notes after the results.", "structure": {"cell": {"a": 7.161, "b": 5.487, "c": 11.016}, "sites": [["Sr", "4c", 0.0199, 0.25, 0.2136], ["Sr", "4c", 0.3316, 0.25, 0.9184], ["Ir", "4c", 0.3205, 0.25, 0.5614], ["O", "4a", 0, 0, 0], ["O", "4c", 0.2139, 0.25, 0.3971], ["O", "4c", 0.4581, 0.25, 0.7069], ["O", "8d", 0.1623, 0.0014, 0.6127]], "relaxed_in": "r²SCAN", "starting_structure": "a calculated one from the Alexandria database"}, "values": {"sites": {"Ir": {"isomer_shift_mm_per_s": 0.95, "quadrupole_splitting_mm_per_s": -2.54, "Vzz_1e21_V_per_m2": -16.4, "asymmetry": 0.15, "Vzz_axis": "towards a neighbouring O", "contact_hyperfine_field_T": null}}}, "ground_state": {"method": "r²SCAN", "program": "dft", "energy_above_hull_meV_per_atom": 2, "magnetic_order": "antiferromagnetic"}, "notes_on_the_results": {"notes": ["The parameters are for atoms at rest. Velocities are for the γ ray of 73 keV. The splitting has the sign of eQVzz, for the ground level's tabulated quadrupole moment Q of +751 mb (Stone, IAEA, INDC(NDS)-0833, 2021).", "At Ir the calculation gives a contact hyperfine field of size 88.7 T.", "By Löwdin's projections in the DFT code, Ir's d orbitals hold 6.57 electrons, and dxy + dx²−y² − (dxz + dyz)/2 − dz² is −0.02, with z along the axis of Vzz. These counts move charge from anions to cations, so they compare only between sites with like neighbours, and to about 0.03 electron. A positive imbalance makes Vzz more positive, but uneven p orbitals, which aren't counted, often outweigh it.", "The isomer shift is against Ir metal, from the density at the nucleus by a straight line that is fitted to the measured shifts of 7 sites. So few sites make the known error itself unsure, and five of them are complex ions, which we calculated in salts of our own choice.", "The remaining notes are on the crystal's structure and ground state.", "The ground state's band edges weren't searched for again with spin–orbit coupling, so its gap with that may be too wide.", "Without a U, the gap in r²SCAN of a compound with moments on an open d shell can be several times too narrow."]}, "run_times": {"this_property": ["r²SCAN single point with electric field gradients (32 atoms, 96 k-points, spin-polarised): 8.3 min on 4 vCPUs (Intel Xeon).", "r²SCAN single point (32 atoms, 96 k-points, spin-polarised): 99 s on 16 vCPUs (AMD EPYC).", "Together these used 60 vCPU-minutes."]}}